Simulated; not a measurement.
{"formula": "Rh5Cu", "space_group": "Cm", "property": "orbital make-up of the electronic states", "method": {"name": "r²SCAN, with Löwdin's projections of the states", "program": "our DFT code", "known_error": "In our tests on 61 crystals, our DFT code and VASP agreed within 0.05 eV on a centre and 1 point on a share nine times in ten, but another choice of orbitals often changes a share by 10 to 60% of itself, and typically moves a centre by 0.1 eV, or by 0.3 for an early metal's d and 0.7 for a metal's p."}, "notes": ["Our DFT code projects the states on free atoms' orbitals, made orthogonal by Löwdin's method, and our own script averages over energy, so counts and shares are approximate.", "A shell's centre is the mean energy of the middle 80% of its filled states, over all its element's atoms, and its marks are the means around their 10% and 90% points. Its count includes its share of the bonds, so a formally empty shell has one too.", "Energies are from the Fermi level, and states are counted down to −12 eV. A shell may have gaps between its marks, so its centre is a mean and needn't be a level. Weight in a distant band can pull a mark far out, and the centre too.", "Densities of states are of both spins, and are converged to about 5%, except beside narrow peaks and in dips. Those at the Fermi level are averaged over about 0.1 eV, so beside a steep edge they take in its tail.", "The rest of the states lies in shells that aren't named, such as most elements' outer s, or in no orbital, as between the atoms. Most metals' empty p shells aren't projected on, so their neighbours' counts and shares take in part of that weight."], "caution": "The crystal's structure or ground state is in some doubt; see the notes after the results.", "structure": {"cell": {"a": 9.768, "b": 2.695, "c": 6.374, "beta": 104.89}, "sites": [["Rh", "2a", 0, 0, 0], ["Rh", "2a", 0.0537, 0, 0.6074], ["Rh", "2a", 0.3306, 0, 0.6631], ["Rh", "2a", 0.6643, 0, 0.3314], ["Rh", "2a", 0.7221, 0, 0.9462], ["Cu", "2a", 0.3873, 0, 0.2778]], "relaxed_in": "r²SCAN", "starting_structure": "a calculated one from the Alexandria database"}, "values": {"filled_shells": {"Rh 4d": {"electrons_per_atom": 8.2, "centre_eV": -3.08, "lower_mark_eV": -5.5, "upper_mark_eV": -0.6}, "Cu 3d": {"electrons_per_atom": 9.7, "centre_eV": -2.64, "lower_mark_eV": -4.3, "upper_mark_eV": -1.1}}, "states_at_the_fermi_level_per_eV_per_atom": 1.4, "mean_states_per_eV_per_atom_in_ranges_from_the_fermi_level": {"−1.5 to 0 eV": 1.26, "−0.3 to 0 eV": 1.27, "0 to 0.3 eV": 1.46, "0 to 1.5 eV": 0.89}, "shares_at_the_fermi_level_percent": {"Rh 4d": 90, "Cu 3d": 5, "the rest": 5}, "states_at_the_fermi_level_per_eV_per_atom_of_its_element": {"Rh 4d": 1.51, "Cu 3d": 0.43}}, "ground_state": {"method": "r²SCAN", "program": "our DFT code", "energy_above_hull_meV_per_atom": 65, "magnetic_order": "ferromagnetic", "kind_of_order_is_decided_in_this_method": false}, "notes_on_the_results": {"notes": ["Within 1.5 eV of the Fermi level the density of states, per eV and atom and averaged over about 0.1 eV, is highest (1.47) at −0.35 eV. Within 1.5 eV of the Fermi level it is lowest (0.26) at +1.40 eV.", "The remaining notes are on the crystal's structure and ground state.", "The magnetic order is undecided, since the lowest states are too close to rank with confidence. DFT often gives a metal weak moments that the real one lacks, so this one's may not be real.", "The ground state leaves out spin–orbit coupling, which is strong on Rh, and can change or remove the moments, and with them the order and any gap."]}, "run_times": {"this_property": ["Our DFT code, r²SCAN single point with density of states (6 atoms, 1,176 k-points, 6,875-point k-mesh for the density of states, spin-polarised): 5.6 min on 16 vCPUs (Intel Xeon)."]}}